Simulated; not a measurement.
{"formula": "NaGa4I5", "space_group": "I4/m", "property": "spin–orbit splittings at the band edges", "method": {"name": "r²SCAN with spin–orbit coupling", "program": "dft", "known_error": "In our tests on 11 semiconductors with no atom heavier than tellurium, r²SCAN's split-off energies were typically 5% under the measured ones (in Carrier and Wei, arXiv:cond-mat/0403409), while its gaps are usually too narrow, and its spin splittings have had only one test against measurement (Sakano et al., arXiv:1205.3005)."}, "notes": ["The bands, and so the gap, were made self-consistent with spin–orbit coupling, with no atom moved.", "The crystal has an inversion, which with time reversal keeps every level twofold, so no band's spins are split.", "Coordinates of k are in the reciprocal axes of the conventional cell.", "The remaining notes are on the crystal's structure and ground state.", "The gap of a halide in r²SCAN+rVV10 is typically 25 to 35% too narrow, by our tests."], "values": {"r²SCAN_gap_without_the_coupling_eV": 1.94, "r²SCAN_gap_with_the_coupling_eV": 1.89, "valence_top_at": "zone-boundary point k = (0.5, 0, 0.5)", "conduction_bottom_at": "zone-boundary point k = (0.5, 0, 0.5)", "valence_spin_splitting_meV": 0, "valence_spin_splitting_coefficient_α_eV_Å": 0, "conduction_spin_splitting_meV": 0, "conduction_spin_splitting_coefficient_α_eV_Å": 0}, "structure": {"cell": {"a": 10.264, "c": 6.487}, "sites": [["Na", "2a", 0, 0, 0], ["Ga", "8h", 0.201, 0.3969, 0], ["I", "2b", 0, 0, 0.5], ["I", "8h", 0.0992, 0.7057, 0]], "relaxed_in": "r²SCAN+rVV10", "starting_structure": "a calculated one from the Alexandria database"}, "ground_state": {"method": "r²SCAN+rVV10", "program": "dft", "energy_above_hull_meV_per_atom": 100, "magnetic_order": "none"}, "notes_on_the_results": {"notes": ["Without the coupling, neither edge is a threefold level that lies clear of the other bands, so no split-off energy is given."]}, "run_times": {"this_property": ["r²SCAN single point, 2 runs (10 atoms): 9 s (32 k-points) and 14 s (108 k-points) on 4 vCPUs (Intel Xeon).", "r²SCAN single point with band energies, 2 runs (10 atoms, 32 k-points, bands at 38 k-points): 20 to 27 s each on 4 vCPUs (Intel Xeon).", "r²SCAN+SOC single point with band energies (10 atoms, 32 k-points, with a search for the band edges over many further k-points): 26 s on 16 vCPUs (Intel Xeon).", "Together these used 12 vCPU-minutes."]}}